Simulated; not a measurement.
{"property": "adsorption energy", "adsorbate": "TaCl5", "adsorbate_name": "tantalum pentachloride", "adsorbate_formula": "Cl5Ta", "surface": "bare monoclinic HfO₂(-111)", "series": ["Adsorption of compounds of Ta on bare monoclinic HfO₂(-111), changing the ligands", "Adsorption of the compounds MCl5 on bare monoclinic HfO₂(-111), changing the central atom M", "Adsorption of TaCl5 on bare oxides, changing the oxide", "Adsorption of TaCl5 on monoclinic HfO₂(-111), changing how the surface is ended"], "definition": "The energy of the slab with one adsorbate, less those of the relaxed clean slab and the free adsorbate, so that a negative one means binding. It has no zero-point, thermal or spin–orbit term.", "method": "Plane-wave PAW DFT, with a dipole correction and Gaussian smearing of 0.01 eV, extrapolated to none. r²SCAN+rVV10 relaxed the slabs at a cutoff of 570 eV with the Γ point. rev-vdW-DF2, RPBE-D3, HSE06-D3 and ωB97M-V are self-consistent single points on those structures, at 510 eV (570 for ωB97M-V). D3 is the dftd3 library's, with zero damping for RPBE and Becke–Johnson damping for HSE06. The free adsorbate is in a box, at Γ. The DFT code's cutoffs are the middle of a smooth edge, and its single points have its search for lower electronic states. The slab's runs have no spin, and that with the adsorbate was tested for a magnetic state.", "slab": "The slab was cut from the bulk crystal, with 3 trilayers, of which the lowest is held. Its back is bare and relaxed. Its cell has 72 O and 36 Hf, and one adsorbate on one side, which is 0.76 per nm².", "search": "The learned potential PET-MAD with D3 and another learned potential proposed poses from 208 starts and 48 further moves. DFT took a few steps in 9 trials, and went on to relax 5. The search was for the whole molecule, and didn't look for its reactions, whose products may lie much lower. Starts were put in contact, so a barrier may lie between the gas and a structure here.", "known_errors": "Against 25 measured energies of small molecules on bare MgO, TiO₂ and ZnO, r²SCAN+rVV10 passed our check. It missed them by 0.12 eV on average (20% of their mean), always binding too strongly, and changes between like cases by 0.08 eV (23%). The other methods' errors in the energies were 9% in rev-vdW-DF2, 17% in RPBE-D3, 24% in HSE06-D3 and 19% in ωB97M-V. None of those adsorbates had Cl or Ta, so this case counts as unchecked. In 76 adsorptions of molecules on silicon and, less often, its oxide and nitride, mostly weak ones, the mean differences from our values corrected to CCSD(T) were 8% (0.05 eV) for r²SCAN+rVV10, 10% for rev-vdW-DF2, 12% for ωB97M-V, 15% for RPBE-D3 and 17% for HSE06-D3. In 70 random cases, two searches that were at least as thorough as this one differed by over 0.05 eV in five (by up to 1.2 eV, or about 50%), and in a sixth only one of them found a minimum with the molecule whole. So a lower structure is missed in a few per cent or more. In 25 cases, 1.3 to 2 times the area moved the energy by 0.02 eV on average (1%), and 0.19 at most. In 27 cases on nine crystalline faces, a slab half as thick again moved it by 0.01 eV on average (1%) and 0.08 at most, but on rutile TiO₂(110) the thickness moved it by up to 0.3 eV (12%).", "adsorption_energy_eV": {"r²SCAN+rVV10": -3.5, "rev-vdW-DF2": -2.95, "RPBE-D3": -2.76, "HSE06-D3": -3.79, "ωB97M-V": -3.74}, "agreement": "The 5 functionals agree on the sign. They span 1.03 eV, or 29% of r²SCAN+rVV10's value.", "log10_of_the_desorption_rate_per_s": {"about": "Only an estimate, which takes the binding energy for the barrier. Its prefactor of 1e16 per second is assumed, and could be off by two or three powers of ten. Each 0.1 eV of error in the energy is about another, and r²SCAN+rVV10 mostly binds too strongly, so the true rate is probably higher, and may lie outside the range. A reaction may come first.", "150 °C": {"r²SCAN+rVV10": -26, "range_over_the_functionals": [-29, -17]}, "300 °C": {"r²SCAN+rVV10": -15, "range_over_the_functionals": [-17, -8]}}, "in_r²SCAN+rVV10": {"geometry": {"about": "A bond here is a distance within 0.4 Å of the sum of two covalent radii, or 0.3 Å with H.", "binding": "Its Ta is bonded to 1 O of the surface; 2 of its Cl are each bonded to 1 Hf of the surface.", "bonds_to_the_surface": {"adsorbate Ta (which had bonds to 5 Cl) to surface O (which had bonds to 2 Hf)": {"ang": [1.88], "bond_index_ICOBI": [1.03]}, "adsorbate Cl (which had bonds to 1 Ta) to surface Hf (which had bonds to 6 O)": {"ang": [2.68, 2.7], "bond_index_ICOBI": [0.38, 0.39]}}, "height_of_its_lowest_Cl_over_the_outermost_O_ang": 1.5, "its_most_changed_bonds_free_and_adsorbed_ang": {"Ta–Cl": [[2.267, 2.484], [2.319, 2.497], [2.267, 2.391], [2.267, 2.318]]}, "largest_move_in_the_slab_but_for_H_ang": {"O": 0.27}, "shortest_distance_to_its_periodic_images_ang": 7.71}, "parts_of_the_energy_eV": {"straining_the_slab": 1.55, "straining_the_adsorbate": 1.63, "joining_the_two_in_those_shapes": -6.68}, "rVV10's_term_within_the_whole_eV": -0.68, "bader_charges_e": {"net_on_the_adsorbate's_atoms": -0.25, "at_its_closest_bonds_before_and_after": {"adsorbate Ta (which had bonds to 5 Cl)": [2.56, 2.71], "surface O (which had bonds to 2 Hf)": [-1.25, -1.24], "adsorbate Cl (which had bonds to 1 Ta)": [-0.54, -0.64], "surface Hf (which had bonds to 6 O)": [2.69, 2.71]}}, "dipole_of_the_free_adsorbate_debye": 0.01, "shift_of_the_vacuum_level_on_adsorption_eV": 0.74, "vibrations": {"about": "Harmonic and unscaled. The slab is fixed but for atoms bonded to the adsorbate (unless 6.5 or more times as heavy as their partner), so some modes are partly the slab's. The zero-point change is with all of it fixed. The adsorbed list has only modes with over 12% of their kinetic energy on the adsorbate, so it may lack the Ta–O stretching against the surface, in which mostly the slab's lighter atom moves. Modes against the surface are rough, and those under 100 cm⁻¹ aren't listed.", "free_per_cm": [406, 405, 405, 365, 332, 188, 187, 167, 141, 141], "adsorbed_per_cm": [378, 354, 305, 274, 244, 225, 209, 183, 179, 171, 158, 155, 152, 134, 126, 111, 101], "change_of_zero_point_energy_on_adsorption_eV": 0.02}, "other_relaxed_structures": [{"binding": "Its Ta is bonded to 1 O of the surface; 2 of its Cl are each bonded to 1 Hf of the surface.", "closest_bonds": ["adsorbate Ta (which had bonds to 5 Cl) to surface O (which had bonds to 2 Hf), 1.88 Å", "adsorbate Cl (which had bonds to 1 Ta) to surface Hf (which had bonds to 6 O), 2.63 Å"], "energy_from_the_same_zero_eV": -3.39}, {"binding": "Its Ta is bonded to 2 O of the surface; 4 of its Cl are each bonded to 1 Hf of the surface.", "closest_bonds": ["adsorbate Ta (which had bonds to 5 Cl) to surface O (which had bonds to 2 Hf), 1.92 Å", "adsorbate Ta (which had bonds to 5 Cl) to surface O (which had bonds to 3 Hf), 2.01 Å"], "energy_from_the_same_zero_eV": -3.05}, {"binding": "It is split into Cl4Ta (bonded to the surface's Hf and O) and Cl (bonded to the surface's Hf). Within the adsorbate 1 Ta–Cl bond opened. Within the slab 1 Hf–O bond opened.", "energy_from_the_same_zero_eV": -3.29}], "structure": {"about": "In Å, from the slab's nearest atom, with z along the outward normal.", "cell_ang": [[11.87, 0.0, 0.0], [-4.945, 11.033, 0.0], [0.0, 0.0, 30.0]], "adsorbate": ["Ta 0.01 -0.57 1.80", "Cl 1.49 -2.42 1.45", "Cl -1.84 1.08 1.75", "Cl -0.49 -0.79 4.05", "Cl 1.76 0.85 2.28", "Cl -1.68 -2.37 1.45"], "nearest_atoms_of_the_slab": ["O 0.00 0.00 0.00", "Hf -2.18 -2.78 -1.15", "Hf -1.68 1.17 -0.95", "O -2.76 -0.69 -0.73", "O 2.90 -0.65 -0.60", "O -2.72 3.04 -0.56", "O 2.88 -4.46 -0.68", "O -0.17 -2.21 -1.44", "O -3.38 -4.38 -0.53", "O -0.93 -4.54 -0.99", "Hf 0.96 -4.02 -1.49", "Hf 4.06 -2.56 -0.94", "O -0.26 2.74 -0.93", "Hf 1.13 -0.66 -1.69", "O 2.21 -2.46 -2.23"]}}, "orbital_levels_from_the_vacuum_eV": {"about": "A thin slab's edges differ from a thick crystal's, and may be those of either face. An empty level within 1.2 eV of the vacuum is left out.", "r²SCAN+rVV10": {"clean_slab_over_the_whole_zone": {"highest_filled": -6.84, "lowest_empty": -2.36}, "free_adsorbate": {"highest_filled": -8.12, "lowest_empty": -4.33}, "clean_slab_on_the_mesh": {"highest_filled": -6.86, "lowest_empty": -2.3}, "with_the_adsorbate_on_the_mesh": {"highest_filled": -7.6, "lowest_empty": -4.75, "shares_of_those_on_the_adsorbate": [0.0, 0.96]}}, "HSE06": {"clean_slab_over_the_whole_zone": {"highest_filled": -7.52, "lowest_empty": -1.91}, "free_adsorbate": {"highest_filled": -8.75, "lowest_empty": -4.07}, "with_the_adsorbate_on_the_mesh": {"highest_filled": -8.31, "lowest_empty": -4.43, "shares_of_those_on_the_adsorbate": [0.0, 0.96]}}}, "runs_below": "They are those on the slab with its adsorbate, and any that ran out of memory. The references' had like inputs, and are left out with their warnings. The first steps were stopped after six on purpose, which the DFT code can call a failure.", "run_times": ["relaxations with a learned potential, and not DFT (114 atoms): 32 s on one shared H100.", "search for poses with the learned potential PET-MAD-S 1.6.0 and D3 (114 atoms): 1,019 s on 16 vCPUs (AMD EPYC).", "r²SCAN+rVV10 first steps from several poses in the DFT code, 3 runs (114 atoms): 176 to 538 s each on 8 vCPUs (AMD EPYC).", "r²SCAN+rVV10 relaxation, 3 runs (114 atoms): 102 to 252 s each on 8 vCPUs (AMD EPYC).", "r²SCAN+rVV10 forces at displaced structures, for vibrations, in the DFT code (114 atoms): 3,057 s on 8 vCPUs (AMD EPYC).", "r²SCAN+rVV10 single point, 4 runs (114 atoms): 201 to 448 s each on 8 vCPUs (AMD EPYC).", "rev-vdW-DF2 and RPBE single points (114 atoms): 71 s on 8 vCPUs (AMD EPYC).", "HSE06 single point (114 atoms): 24 s on one H200.", "ωB97M-V single point (114 atoms): 40 s on one H200."]}